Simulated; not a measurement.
{"formula": "Rb2NaBiAt6", "space_group": "Fm-3m", "property": "point defect", "of": {"defect": "At vacancy"}, "method": {"name": "r²SCAN+rVV10 supercell at one k-point, searched from several starting structures in PBEsol, corrected for its size, and set against HSE06's band edges", "program": "VASP 6.6.1, with our DFT code for the band edges and the permittivity, and pydefect 0.10.1 for the correction", "known_error": "Seven anion vacancies' levels were 0.6 eV from measured ones on average; formation energies were 0.5 eV off for Schottky and Frenkel pairs, nearly all in halides, and a like calculation of neutral oxygen vacancies was 0.8 eV off."}, "notes": ["The remaining notes are on the crystal's structure and ground state.", "Nearly all the compounds of At from which the hull is built are copies of like elements' compounds, so a missing competing phase is likelier than usual.", "Spin–orbit coupling, left out unless a result names it, is strong in At. In our r²SCAN tests it raised four astatides' formation energies by 0.2 eV per At atom, lowered KAtF₄'s by as much, and narrowed the astatides' gaps by up to 0.9 eV.", "The ground state's two gaps alone don't show whether spin–orbit coupling has inverted the bands.", "Without spin–orbit coupling, the gap in r²SCAN+rVV10 of a compound of Pb, Bi or Po can be far wider than the real one, as it is in PbTe and Bi₂Te₃.", "With spin–orbit coupling a gap in r²SCAN+rVV10 is usually too narrow, unless the bands are inverted, so it needn't be nearer the real one than the gap without."], "caution": "Some of these results are doubtful; see the notes after them.", "values": {"stable_charges": null, "transition_levels": null, "formation_energy_with_fermi_level_at_valence_band_top_eV": null, "formation_energy_with_fermi_level_in_mid_gap_eV": null}, "structure": {"cell": {"a": 12.486}, "sites": [["Rb", "8c", 0.25, 0.25, 0.25], ["Na", "4a", 0, 0, 0], ["Bi", "4b", 0.5, 0.5, 0.5], ["At", "24e", 0.2499, 0, 0]], "relaxed_in": "r²SCAN+rVV10", "starting_structure": "a guess, made by putting other elements into another crystal's structure, with its cell estimated from like compounds, by learned potentials and a fit to DFT's volumes"}, "ground_state": {"method": "r²SCAN+rVV10", "program": "our DFT code", "energy_above_hull_meV_per_atom": 77, "magnetic_order": "none"}, "notes_on_the_results": {"notes": ["Charges from +1 to −1 were calculated, in a supercell of 50 atoms whose images lie 12.5 Å apart. There, at one mean-value k-point, away from Γ, VASP relaxed four defect structures with PBEsol, and then, with r²SCAN+rVV10, the best at each charge that the defect held. A relaxation stops, often at its first step in the second functional, once it is predicted to gain under 4 meV more in the first or 8 meV in the second, and that gain is counted. One that runs out of steps may have up to 50 meV left. The size correction (after Kumagai and Oba) uses a static permittivity taken as 22. In our DFT code's perturbation theory with r²SCAN a polar vibration is too near zero in frequency to fix the permittivity, and that vibration is taken as real and very soft.", "The band edges are HSE06's, by our DFT code, 2.2 eV apart. Aligned by the mean electrostatic potential, HSE06's valence-band top lies 0.31 eV below r²SCAN+rVV10's, and its conduction-band bottom 0.05 eV above r²SCAN+rVV10's, whose gap is 1.84 eV with the supercell's settings. These values leave out spin–orbit coupling, which narrows the ground state's gap by 0.83 eV. Unless it is said below, a deep level stays put while those edges move, so its depth changes by that edge's shift.", "The defect's levels aren't settled, since at a charge of −1 the whole cell rearranged. Started from the same rearrangement, the perfect supercell falls by 0.22 eV in PBEsol, so at the search's rough settings the crystal itself isn't stable.", "These further numbers aren't settled. A state at a charge of −1 isn't counted, since the whole cell rearranged. r²SCAN+rVV10 has only that state, and so no level. The formation energy in mid-gap is then 0.07 eV, under the conditions of growth that favour the defect most."]}, "run_times": {"this_property": ["Our DFT code, r²SCAN single point, 2 runs (10 atoms): 16 s (3×3×3 k-mesh) and 27 s (5×5×5 k-mesh) on 4 vCPUs (Intel Xeon).", "Our DFT code, r²SCAN single point with band energies, 3 runs (10 atoms): from 30 s (3×3×3 k-mesh, bands at 13 k-points) to 39 s (3×3×3 k-mesh, bands at 22 k-points) on 4 vCPUs (Intel Xeon), summing to 99 s.", "Our DFT code, HSE06 single point with band energies (10 atoms, 3×3×3 k-mesh, bands at 1 k-point): 87 s on 16 vCPUs (Intel Xeon).", "Our DFT code, r²SCAN DFPT Γ-point phonons, permittivity and Born charges with their ground state (10 atoms, 3×3×3 k-mesh, 6×6×6 k-mesh for the field's response in a reduced basis): 3.4 min on 16 vCPUs (AMD EPYC).", "Our DFT code, r²SCAN DFPT Γ-point phonons with their ground state (10 atoms, 5×5×5 k-mesh): 11 min on 16 vCPUs (Intel Xeon).", "pydefect, finite-size charge corrections, 6 runs: 2 to 4 s each on 4 vCPUs, summing to 14 s.", "Its runs, timed or not, include those on the perfect crystal, and any on an element, but not those behind its hull of competing phases."]}}